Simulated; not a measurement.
{"formula": "CaGa2As2O7", "space_group": "R32", "property": "surface energy and band edges", "of": {"face": "(1 0 -1 4)", "termination": "O, with Ga at 0.23 Å, O at 0.49 Å and O at 0.92 Å beneath it as cut"}, "method": {"name": "r²SCAN on a slab, with HSE06 for the band edges that are marked so", "program": "dft", "known_error": "In our tests on ten faces, ionisation energies were on average 0.4 eV off in HSE06 and 0.8 in r²SCAN, and up to 1.1 and 1.7 too low (MgO), and seven faces' affinities 0.3 and 0.4 eV off on average, and up to 0.9 and 1.2; the surface energy is untested."}, "notes": ["The cut parts groups that share a corner in the crystal, and leaves the bridging O on only one of them. Such a face may bond again in a way that wasn't found, and lie much lower.", "The band edges are the crystal's own, and leave out the face's states in the gap.", "The cut breaks 3.9 Ca–O (2.43 Å) and 3.9 Ga–O (1.86 Å) bonds per nm², for the two new faces together.", "The slab is bare and stoichiometric. A learned potential (PET-OMat) chose its cut and starting positions, from which r²SCAN relaxed it, with its middle held. A reconstruction may have been missed.", "The remaining notes are on the crystal's structure and ground state.", "The gap in r²SCAN is typically 20 to 30% too narrow, by our tests."], "structure": {"cell": {"a": 5.174, "c": 23.58}, "sites": [["Ca", "3a", 0, 0, 0], ["Ga", "6c", 0, 0, 0.425], ["As", "6c", 0, 0, 0.2317], ["O", "3b", 0, 0, 0.5], ["O", "18f", 0.0264, 0.3103, 0.2704]], "relaxed_in": "r²SCAN", "starting_structure": "a calculated one from the Open Quantum Materials Database", "slab": {"atoms": 60, "thickness_A": 17.8, "surface_cell": {"a": 5.17, "b": 9.87, "gamma": 90.0}}}, "values": {"surface_energy_J_per_m2": 0.77, "ionisation_energy_eV": 6.29, "electron_affinity_eV": 1.9, "ionisation_energy_hse06_eV": 6.85, "electron_affinity_hse06_eV": 1.55, "gap_at_face_eV": 3.27, "filled_surface_states_above_valence_top_eV": 0.47, "empty_surface_states_below_conduction_bottom_eV": 0.65, "tensile_surface_stress_averaged_over_directions_N_per_m": -0.4, "outer_atoms_move_out_from_slab_middle_A": {"O": -0.12}}, "ground_state": {"method": "r²SCAN", "program": "dft", "energy_above_hull_meV_per_atom": 21, "magnetic_order": "none"}, "run_times": {"this_property": ["The learned potential PET-OMat, first guess at the structure, which DFT may not use (12 atoms): 9 s on 4 vCPUs (AMD EPYC).", "The learned potential PET-OMat, screening and relaxations of candidate slabs, 3 runs (at most 128 atoms): from 86 s (1 face) to 15 min (13 faces) on 16 vCPUs (AMD EPYC), summing to 18 min.", "r²SCAN relaxation in a fixed cell, 6 runs (cell with vacuum): from 18 s (36 atoms, 8 k-points, 5 steps) to 2.1 min (120 atoms, 4 k-points, 15 steps) on 16 vCPUs (AMD EPYC), summing to 4.8 min.", "r²SCAN single point, 9 runs: from 15 s (36 atoms, 12 k-points, cell with vacuum) to 10 min (120 atoms, 42 k-points, cell with vacuum) on 16 vCPUs (AMD EPYC), summing to 17 min.", "r²SCAN single point, 6 runs: from 16 s (12 atoms, 84 k-points) to 38 s (24 atoms, 48 k-points) on 4 vCPUs (AMD EPYC), summing to 2.7 min.", "r²SCAN single point with band energies, 3 runs (cell with vacuum): from 70 s (60 atoms, 12 k-points, bands at 18 k-points) to 3.9 min (120 atoms, 8 k-points, bands at 18 k-points) on 16 vCPUs (AMD EPYC), summing to 7.0 min.", "r²SCAN single point with band energies, 2 runs (12 atoms, bands at 1 k-point): 6 s (32 k-points) and 7 s (49 k-points) on 4 vCPUs (AMD EPYC).", "HSE06 single point with band energies (12 atoms, 32 k-points, bands at 2 k-points): 23 s on 16 vCPUs (AMD EPYC).", "HSE06 single point, 2 runs (6 k-points, cell with vacuum): 55 s (36 atoms) and 94 s (48 atoms) on 16 vCPUs (AMD EPYC).", "Together these used 13 vCPU-hours.", "These runs were for 4 cuts of its faces together."]}}